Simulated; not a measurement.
{"property": "capture of carriers at a defect's level", "host": "monoclinic HfO₂", "formula": "HfO2", "space_group": "P2_1/c", "defect": "Si on a site of Hf next to W on a site of Hf", "symbol": "Si_Hf–W_Hf", "level": "(+1/0)", "method": "Every value is calculated by DFT, and not measured, in our plane-wave PAW DFT code. Each is under its method's name: the screened hybrid HSE06; DD-r²SCAN, which is r²SCAN with a share of 1/ε∞ = 0.22 of unscreened exact exchange; the middle-range hybrid HISS; or plain r²SCAN, whose gap is too narrow. The cell has 144 sites, on r²SCAN's lattice, with one mean-value k-point and smooth cutoffs centred on 510 eV (HSE06 and HISS) and 540 eV (DD-r²SCAN and r²SCAN). Each charge's start came from a search of many sites, shapes and spins in r²SCAN and HSE06, on an earlier build. HSE06 relaxed those starts. To find two states that a downhill path joins, one charge's structure is then given the other charge and relaxed. Each method relaxed both states at those spins, and followed each along the line through the minima, with closed shells kept unpolarised. Lower electronic states were searched for at both minima's structures, and not at the other points. The points take a looser SCF tolerance than the default, which moved a test's energy by under 0.2 meV. Where the carrier leaves its orbital on the defect, the difference of the two curves is extended as a straight line. Levels have Kumagai and Oba's correction (Phys. Rev. B 89, 195205), and count from that method's own band edges. The ions beyond the cell are added, as a second vibration that a point charge displaces, to the relaxation energies, Huang–Rhys factors, light, barriers and cross-sections. Cross-sections follow Alkauskas, Yan and Van de Walle (Phys. Rev. B 90, 075202), on each method's anharmonic curves. All take HSE06's electron–phonon coupling with the bands within 26 meV of the edge, uncorrected for the cell's charge, and a point charge's Sommerfeld factor at HSE06's harmonic mean mass. That analysis is by our own code. There is no spin–orbit coupling, dispersion term, vibrational entropy or narrowing of the gap by vibrations.", "lab_check": {"result": "This kind missed most of the marks that were set before it was compared with measurements. Only its levels passed. The figures are HSE06's, mostly for Si, Ge and GaN, and no gate oxide or silicon nitride was checked.", "levels": "Passed in HSE06 and DD-r²SCAN, and missed in the other two. 55 of 57 were found, and missed by 0.13 eV on average (10% of the gap), and by up to 0.67. DD-r²SCAN's missed by 0.13, HISS's by 0.18 and r²SCAN's by 0.28. Differences within a host missed by 0.14 eV, which is 90% of their mean size, though those over 0.2 eV had the right sign in 93% of pairs. The only three in oxides (Ga₂O₃ and ZnO) were all about 0.4 eV too shallow (34 to 71% of their depth). HSE06's gaps of GaN and AlN are 8% too narrow, and the other hybrids' 5 to 16% too wide. Oxides' gaps may be further off.", "relaxation_energies": "Missed. 20 were too large by 0.17 eV on average (53% of the measured mean), as an offset and not a factor, and the other hybrids' were larger still. In GaN about 0.07 eV of that comes from how the measured ones are defined. Changes within a host were good to 28%, and those over 0.1 eV had the right sign in 96% of pairs. Ten phonon energies were 37% too low, largely as they leave out the ions beyond the cell.", "light": "Missed. All 16 energies were too low, by 0.45 eV on average (17%; DD-r²SCAN's missed by 12% and HISS's by 11%) and by up to 1.3 in ZnO, though changes over 0.2 eV within a host all had the right sign. Ten widths in GaN were within 11% on average, but their order was unreliable.", "cross_sections": "Missed badly. 30 of 44 got a value. The 16 that release under three times their relaxation energy were off by a median factor of 10, and by up to 10⁵. The other 14 were off by a median factor of about 6,000, and by up to 10¹⁰ or more, nearly all too low, as were all 7 at attractive centres.", "barriers": "Missed. The cross-sections' own had a value for only 11, which missed by 0.02 eV on average, or as much as their size. Of the 16 classical barriers on the curves, 8 were under 0.1 eV, and the rest were 0.12 to 2.3 eV. So a high barrier or a small cross-section here doesn't show that the real capture is slow."}, "known_error": "A random sample, of 69 levels of 25 defects, was repeated in HSE06 in a cell about twice as large, at one k-point. In gaps over 2 eV the levels moved by 0.3% of the gap on average, the relaxation energies by 1.5% of their mean and the barriers by 5% of theirs. In narrower gaps those were 1.3%, 7% and 27%, the last mostly in a few cases. Cross-sections typically moved under twofold, but at worst by over 10⁵ (in Ge). By the later, fuller set of those repeats, about one in nine distances between the minima, and one in seven Huang–Rhys factors, moved by 10% or more. Searching 26 crossings in all coordinates changed their barriers by about 20% of their mean, and lowered 5 by over 0.1 eV. In a small cell, VASP's HSE06 repeated 172 sums of the two relaxation energies to 0.3% of their mean in the wider gaps, and to 0.5% in the narrower. In one more it ended in another electronic state, and was 55% higher. A barrier that rests on an extended curve is rough. Searching 61 defects again, with three times the random moves, found a lower state at 7 of their 183 stable charges (4%).", "definitions": "Q is the mass-weighted distance along the straight line from the higher charge's minimum (x = 0) to the lower's (x = 1). A charge's relaxation energy is its energy at the other's structure above its own minimum. Its phonon energy is from the cell's curvature along Q about that minimum, and its Huang–Rhys factor counts the phonons in its relaxation. A barrier on the curves is the least classical energy at which the two states meet, with the carrier at its band's edge. Tunnelling or a crossing off the line can make a real activation energy far lower, and a repulsive centre's field adds to it. Marcus's is (released − λ)²/4λ, for the mean relaxation energy λ, where the two are within twofold. A capture is inverted if it releases more than the final charge's relaxation energy. Light's energies are vertical ones, between the level and that band's edge. They're given where they lie in the gap and both charges keep the carrier on the defect, and don't show that it glows. A width is at half height, for a Gaussian. It takes one vibration along the line for all those in the cell, and so is narrower than they would give wherever soft and stiff ones both take part. A cross-section is for direct capture by many phonons alone, into one final structure, and is the coefficient over √(3kT/m), with the density-of-states mass. It leaves out capture through excited or hydrogen-like states, other vibrations, Auger capture and light, so a real one can be far larger. The carrier is taken to be in its band, though many oxides trap holes by themselves. A host's atom between the sites, with an empty site beside it, has sometimes just swung aside by about 1 Å, with its bonds whole. A small v is a vacancy.", "notes_with_values_in_HSE06_unless_they_name_another_method": ["In this host HSE06 traps a hole with no defect, about 0.11 eV from its band's edge. So a defect binds one only by as much as its level is deeper than that.", "Some of these results are doubtful; see the notes after them."], "band_gap_eV": {"HSE06": 5.72, "DD-r²SCAN": 6.58, "HISS": 6.58, "r²SCAN": 4.59}, "level_above_valence_band_eV": {"HSE06": 3.99, "DD-r²SCAN": 4.31, "HISS": 4.44, "r²SCAN": 3.3}, "distance_between_the_minima_u½Å": {"HSE06": 1.79, "DD-r²SCAN": 1.81, "HISS": 1.73, "r²SCAN": 1.79}, "longest_move_of_an_atom_Å": {"HSE06": 0.16, "DD-r²SCAN": 0.16, "HISS": 0.16, "r²SCAN": 0.16}, "part_of_each_relaxation_energy_from_ions_beyond_the_cell_eV": 0.28, "states": [{"charge": 1, "net_spin_μB": 1, "structure_in_HSE06": "One Si lies 0.53 Å from a 7-fold site of Hf, with 4 O at 1.63 to 1.71 Å. One W lies on a 7-fold site of Hf, with 7 O at 1.91 to 2.22 Å. Those two atoms are 3.82 Å apart.", "relaxation_energy_eV": {"HSE06": 0.96, "DD-r²SCAN": 1.01, "HISS": 1.05, "r²SCAN": 0.89}, "phonon_energy_meV": {"HSE06": 44, "DD-r²SCAN": 45, "HISS": 48, "r²SCAN": 41}, "Huang_Rhys_factor": {"HSE06": 19.0, "DD-r²SCAN": 20.0, "HISS": 19.0, "r²SCAN": 18.0}}, {"charge": 0, "net_spin_μB": 2, "structure_in_HSE06": "One Si lies 0.52 Å from a 7-fold site of Hf, with 4 O at 1.64 to 1.72 Å. One W lies on a 7-fold site of Hf, with 7 O at 2.03 to 2.21 Å. Those two atoms are 3.84 Å apart.", "relaxation_energy_eV": {"HSE06": 0.99, "DD-r²SCAN": 1.05, "HISS": 1.09, "r²SCAN": 0.88}, "phonon_energy_meV": {"HSE06": 42, "DD-r²SCAN": 43, "HISS": 46, "r²SCAN": 40}, "Huang_Rhys_factor": {"HSE06": 20.0, "DD-r²SCAN": 21.0, "HISS": 21.0, "r²SCAN": 18.0}}], "electron_capture": {"reaction": "Si_Hf–W_Hf(+1) + e⁻ → Si_Hf–W_Hf(0)", "centre": "attractive", "energy_released_eV": {"HSE06": 1.73, "DD-r²SCAN": 2.27, "HISS": 2.14, "r²SCAN": 1.28}, "barrier_rests_on_an_extended_curve_in": "DD-r²SCAN and HISS", "barrier_on_the_curves_eV": {"r²SCAN": 0.05}, "Marcus's_barrier_eV": {"HSE06": 0.14, "DD-r²SCAN": 0.37, "HISS": 0.27, "r²SCAN": 0.05}, "emitted_light_eV": {"HSE06": 0.74, "DD-r²SCAN": 1.22, "HISS": 1.05, "r²SCAN": 0.4}, "its_width_at_0_K_eV": {"HSE06": 0.54, "DD-r²SCAN": 0.57, "HISS": 0.59}, "absorbed_light_that_frees_the_carrier_eV": {"HSE06": 2.69, "DD-r²SCAN": 3.28, "HISS": 3.18, "r²SCAN": 2.17}, "doubts_on_the_cross_section": "An attractive centre often captures much faster through its hydrogen-like states. A value over 2.7e-14 cm² passes what s-wave scattering allows at 300 K, so it only shows that the capture is very fast.", "direct_multiphonon_cross_section_at_300_K_cm²": {"HSE06": 4.4e-15, "DD-r²SCAN": 4.8e-17, "HISS": 4.3e-16, "r²SCAN": 3.9e-14}, "its_range_among_the_hybrids_in_decades": 2.0, "in_HSE06": {"coupling_eV_per_u½Å": 0.035, "coupling_taken_at": "Si_Hf–W_Hf(0)", "Sommerfeld_factor_at_300_K": 10.0, "coefficient_at_300_K_cm³_per_s": 4.2e-08, "cross_section_cm²": {"150 K": 5.1e-15, "450 K": 5.3e-15}, "its_activation_energy_near_300_K_eV": 0.01}}, "hole_capture": {"reaction": "Si_Hf–W_Hf(0) + h⁺ → Si_Hf–W_Hf(+1)", "centre": "neutral", "energy_released_eV": {"HSE06": 3.99, "DD-r²SCAN": 4.31, "HISS": 4.44, "r²SCAN": 3.3}, "barrier_on_the_curves_eV": {"HSE06": "over 2.5", "DD-r²SCAN": "over 2.5", "HISS": "over 2.5"}, "Marcus's_barrier_eV": {"HSE06": 2.33, "DD-r²SCAN": "over 2.5", "HISS": "over 2.5", "r²SCAN": 1.66}, "emitted_light_eV": {"HSE06": 3.03, "DD-r²SCAN": 3.3, "HISS": 3.39, "r²SCAN": 2.41}, "its_width_at_0_K_eV": {"HSE06": 0.53, "DD-r²SCAN": 0.54, "HISS": 0.56, "r²SCAN": 0.51}, "absorbed_light_that_frees_the_carrier_eV": {"HSE06": 4.98, "DD-r²SCAN": 5.36, "HISS": 5.53, "r²SCAN": 4.18}, "doubts_on_the_cross_section": "In HSE06 the capture releases over three times its relaxation energy, where one vibration gives far too little, and other routes usually take over.", "direct_multiphonon_cross_section_at_300_K_cm²": {"HSE06": "under 1e-24", "DD-r²SCAN": "under 1e-24", "HISS": "under 1e-24", "r²SCAN": "under 1e-24"}, "in_HSE06": {"coupling_eV_per_u½Å": 0.011, "coupling_taken_at": "Si_Hf–W_Hf(+1)", "Sommerfeld_factor_at_300_K": 1.0}}, "agreement_between_methods": {"the_level_lies": {"in the gap's upper half": "HSE06, DD-r²SCAN, HISS and r²SCAN"}, "the_lower_barrier_on_the_curves_is": {"the electron's": "HSE06, DD-r²SCAN, HISS and r²SCAN"}, "the_electron's_capture_is": {"inverted": "HSE06, DD-r²SCAN, HISS and r²SCAN"}, "the_hole's_capture_is": {"inverted": "HSE06, DD-r²SCAN, HISS and r²SCAN"}, "range_of_λ_among_the_hybrids_as_percent_of_its_mean": 9}, "atoms_in_HSE06": {"orbital_that_takes_the_carrier": "By Löwdin's projections at x = 0.5 and one k-point, which can make like atoms differ, it has 67% on W1 (mostly d) and 7% on O5 (mostly p), and 1% on the half of the atoms that is furthest from the defect.", "bonds_and_near_distances_that_change_most_Å_from_+1_to_0": ["O5–W1 1.906 → 2.078", "Hf3–O5 2.283 → 2.146", "Hf1–O5 2.230 → 2.126", "O6–W1 1.989 → 2.065", "O8–W1 2.003 → 2.076", "Hf2–O6 2.097 → 2.027"], "columns": "atom | place at x = 0, in Å from the defect's middle | move to x = 1, in Å | moments at x = 0 and 1, in μB | Bader charges likewise", "nearest_atoms": ["Si1 | 1.36 -1.32 0.18 | -0.01 -0.01 0.02 | 0.00 0.00 | 3.28 3.27", "W1 | -1.36 1.32 -0.18 | 0.01 0.03 -0.03 | 0.76 1.51 | 2.90 2.52", "O1 | 2.62 -2.33 0.49 | 0.01 -0.01 0.00 | 0.00 0.00 | -1.53 -1.53", "O2 | 1.96 0.04 -0.55 | 0.00 -0.01 0.01 | 0.00 0.00 | -1.55 -1.55", "O3 | 0.34 -2.22 -0.81 | 0.01 -0.05 0.01 | 0.00 0.00 | -1.57 -1.56", "O4 | 1.38 -0.72 1.78 | 0.07 -0.01 0.03 | 0.00 0.00 | -1.53 -1.52", "O5 | -1.04 0.10 1.24 | 0.10 -0.11 0.06 | 0.02 0.07 | -1.26 -1.33", "O6 | -2.51 2.77 0.55 | -0.06 0.05 0.04 | 0.04 0.06 | -1.30 -1.32", "O7 | -3.05 0.28 -0.46 | -0.02 0.00 0.01 | 0.03 0.04 | -1.29 -1.32", "O8 | -0.51 0.11 -1.52 | 0.04 -0.06 -0.03 | 0.02 0.04 | -1.30 -1.32", "O9 | -2.17 2.08 -1.96 | 0.00 0.02 -0.01 | 0.01 0.02 | -1.32 -1.32", "O10 | 0.14 2.47 -1.13 | 0.05 0.01 -0.04 | 0.03 0.04 | -1.35 -1.37", "O11 | -0.23 2.39 1.39 | -0.01 0.00 0.00 | 0.01 0.02 | -1.36 -1.37", "O12 | -0.38 -2.90 1.58 | 0.01 -0.01 0.00 | 0.00 0.00 | -1.36 -1.36", "Hf1 | 0.37 0.88 2.78 | -0.03 -0.02 -0.02 | 0.01 0.01 | 2.79 2.78", "Hf2 | -4.25 3.91 0.26 | 0.00 0.00 0.01 | 0.01 0.02 | 2.78 2.77", "Hf3 | -1.83 -1.69 2.43 | 0.04 0.04 -0.02 | 0.00 0.01 | 2.78 2.78"]}, "curves_in_HSE06": {"columns": "x | Q in u½Å | the cell's energy in eV above its own minimum, of Si_Hf–W_Hf(+1) | of Si_Hf–W_Hf(0). Brackets mark a point that the curve leaves out, as one charge's electrons are changing their state there or before it, and a dash one that wasn't obtained.", "points": ["-1.70 | -3.05 | 2.631 | –", "-1.29 | -2.31 | 1.425 | –", "-0.87 | -1.57 | 0.620 | (2.315)", "-0.44 | -0.79 | 0.151 | 1.467", "0.00 | 0.00 | 0.000 | 0.704", "0.25 | 0.45 | 0.045 | 0.394", "0.50 | 0.90 | 0.176 | 0.174", "0.75 | 1.34 | 0.389 | 0.043", "1.00 | 1.79 | 0.680 | 0.000", "1.45 | 2.60 | 1.391 | 0.138", "1.94 | 3.47 | 2.434 | 0.598", "2.44 | 4.37 | 3.786 | 1.400", "2.96 | 5.31 | 5.514 | 2.603"]}, "host_crystal": {"primitive_cell_Å": ["5.1136 0.0000 -0.0068", "0.0000 5.1816 0.0000", "-0.8647 0.0000 5.2237"], "supercell_matrix": [[-1, 2, -1], [1, 2, 1], [2, -1, -1]], "nearest_image_Å": 12.4, "means_over_directions_in_r²SCAN": {"optical_permittivity": 4.55, "static_permittivity": 17.6, "mean_longitudinal_optical_phonon_meV": 83}, "masses_of_one_band_and_valley_in_HSE06": {"electron": {"density_of_states": 1.6, "harmonic_mean": 1.3}, "hole": {"density_of_states": 3.1, "harmonic_mean": 2.7}}}, "notes_on_the_results": {"notes_with_values_in_HSE06_unless_they_name_another_method": ["This Si_Hf–W_Hf(0) lies 0.13 eV above the lowest that was found at that charge, and so is metastable. The level between the two charges' lowest states is at 3.86 eV from the valence band's edge."]}, "run_times": ["HSE06 relaxation and search for lower electronic states in our DFT code, 4 runs (144 atoms): 37 to 54 s each on one H100.", "HSE06 in our DFT code: both charges' relaxations, the points of both curves, and the searches for lower electronic states (144 atoms): 374 s on one H100.", "HSE06 relaxation of the perfect supercell, and band edges in the primitive cell, in our DFT code (144 atoms): 19 s on one H200.", "HSE06 electron–phonon couplings with the band edges in our DFT code (144 atoms): 221 s on one H100.", "DD-r²SCAN in our DFT code: both charges' relaxations, the points of both curves, and the searches for lower electronic states (144 atoms): 416 s on one H100.", "DD-r²SCAN relaxation of the perfect supercell, and band edges in the primitive cell, in our DFT code (144 atoms): 17 s on one H200.", "HISS in our DFT code: both charges' relaxations, the points of both curves, and the searches for lower electronic states (144 atoms): 404 s on one H100.", "HISS relaxation of the perfect supercell, and band edges in the primitive cell, in our DFT code (144 atoms): 49 s on one H200.", "r²SCAN in our DFT code: both charges' relaxations, the points of both curves, and the searches for lower electronic states (144 atoms): 1,756 s on 32 vCPUs (AMD EPYC 9755).", "r²SCAN relaxation of the perfect supercell, and band edges in the primitive cell, in our DFT code (144 atoms): 20 s on 32 vCPUs (AMD EPYC)."]}